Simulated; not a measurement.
{"formula": "NbCoSi", "space_group": "Pnma", "property": "Seebeck coefficient against doping and temperature", "of": {"carriers": "holes"}, "method": {"name": "Boltzmann equation at a constant relaxation time, on r²SCAN's bands with spin–orbit coupling", "program": "The DFT code and BoltzTraP2 26.3.1", "known_error": "In our tests on six undoped semimetals at 300 K, it had the wrong sign in four, and missed the measured coefficients by 9 to 177 μV/K. In later tests with the DFT code on ScAs and WSi₂, whose bands overlap by over 1 eV, it had the right signs, and missed their small coefficients by up to 7 μV/K. Our only test on a doped crystal whose bands overlap by over 0.1 eV in r²SCAN was Cu₃SbSe₄, which is really a semiconductor, and there it missed measured coefficients by up to 340 μV/K."}, "notes": ["BoltzTraP2 interpolated the bands from 607 k-points that symmetry leaves distinct, and misses further points near the edges by about 5 meV.", "Each mass is that of one parabolic band with as many holes and the same conductivity or Seebeck coefficient. Those are of the holes alone, and count the undoped crystal's own among them.", "The values without an axis are for grains of all orientations side by side.", "While one sign of carrier conducts, the coefficient depends on how the relaxation time changes with energy, and not on its length. The second set of values has scattering in proportion to the density of states, which in doped crystals missed measurements by more, nearly always falling short, and sometimes had the wrong sign. Among undoped semimetals it had the measured sign in CoSi, NbP, NbAs, TaAs and ScAs, but on r²SCAN's bands not in Fe₂VAl.", "Doping only moves the Fermi level in the static crystal's bands, which is crude at 10²¹ per cm³. Phonon drag and polarons are left out, and whether the crystal can be so doped or so heated isn't calculated."], "caution": "Some of these results are doubtful; see the notes after them.", "structure": {"cell": {"a": 6.214, "b": 3.638, "c": 6.998}, "sites": [["Nb", "4c", 0.0192, 0.25, 0.1805], ["Co", "4c", 0.14, 0.25, 0.5634], ["Si", "4c", 0.276, 0.25, 0.8835]], "relaxed_in": "r²SCAN", "starting_structure": "a calculated one from the Materials Project"}, "values": {"net_doping_per_cm3": [1e+18, 1e+19, 1e+20, 1e+21], "seebeck_coefficient_microvolt_per_K": {"300 K": [9, 9, 9, 6], "600 K": [3, 3, 3, 9], "900 K": [-2, -2, -1, 8]}, "seebeck_coefficient_with_scattering_by_density_of_states_microvolt_per_K": {"300 K": [-13, -13, -12, -17], "600 K": [-24, -24, -24, -29], "900 K": [-20, -20, -21, -27]}, "seebeck_coefficient_by_axis_microvolt_per_K": {"a": {"300 K": [26, 26, 26, 17], "600 K": [19, 19, 20, 24], "900 K": [1, 1, 3, 13]}, "b": {"300 K": [1, 1, 0, -4], "600 K": [-7, -7, -7, -1], "900 K": [-7, -7, -6, 4]}, "c": {"300 K": [10, 10, 11, 11], "600 K": [5, 5, 6, 11], "900 K": [3, 3, 4, 10]}}, "conductivity_over_relaxation_time_1e18_per_ohm_m_s": {"300 K": [51, 51, 51, 54], "600 K": [53, 53, 53, 54], "900 K": [56, 56, 56, 57]}, "conductivity_over_relaxation_time_by_axis_1e18_per_ohm_m_s": {"a": {"300 K": [33, 33, 34, 39], "600 K": [34, 34, 34, 37], "900 K": [37, 37, 37, 38]}, "b": {"300 K": [69, 69, 69, 68], "600 K": [70, 70, 70, 69], "900 K": [75, 75, 75, 74]}, "c": {"300 K": [51, 51, 52, 56], "600 K": [54, 54, 54, 56], "900 K": [56, 56, 56, 57]}}, "undoped_seebeck_coefficient_microvolt_per_K": {"300 K": 9, "600 K": 3, "900 K": -2}, "undoped_seebeck_coefficient_with_scattering_by_density_of_states_microvolt_per_K": {"300 K": -13, "600 K": -24, "900 K": -20}, "undoped_seebeck_coefficient_by_axis_microvolt_per_K": {"a": {"300 K": 26, "600 K": 19, "900 K": 1}, "b": {"300 K": 1, "600 K": -7, "900 K": -7}, "c": {"300 K": 10, "600 K": 5, "900 K": 3}}, "undoped_conductivity_over_relaxation_time_1e18_per_ohm_m_s": {"300 K": 51, "600 K": 53, "900 K": 56}, "undoped_conductivity_over_relaxation_time_by_axis_1e18_per_ohm_m_s": {"a": {"300 K": 33, "600 K": 34, "900 K": 37}, "b": {"300 K": 69, "600 K": 70, "900 K": 75}, "c": {"300 K": 51, "600 K": 54, "900 K": 56}}, "undoped_carriers_of_each_sign_per_cm3": {"300 K": 7.5e+20, "600 K": 9.7e+20, "900 K": 1.4e+21}, "fermi_level_below_the_valence_band_top_eV": {"300 K": [0.12, 0.12, 0.12, 0.17], "600 K": [0.11, 0.11, 0.11, 0.15], "900 K": [0.1, 0.1, 0.11, 0.14]}, "conductivity_mass_in_electron_masses": {"300 K": [0.97, 0.97, 0.98, 1.2], "600 K": [1.3, 1.3, 1.3, 1.5], "900 K": [1.7, 1.7, 1.7, 1.9]}, "seebeck_mass_in_electron_masses": {"300 K": [2.5, 2.5, 2.5, 2.0], "600 K": [2.3, 2.3, 2.3, 2.2], "900 K": [2.4, 2.4, 2.4, 2.4]}, "highest_power_factor_over_relaxation_time_1e10_W_per_m_K2_s": {"300 K": 0.46, "600 K": 0.44, "900 K": 0.35}, "doping_at_that_power_factor_per_cm3": {"300 K": 1e+20, "600 K": 1e+21, "900 K": 1e+21}, "seebeck_coefficient_at_that_power_factor_microvolt_per_K": {"300 K": 9, "600 K": 9, "900 K": 8}, "overlap_of_these_bands_eV": 0.33}, "ground_state": {"method": "r²SCAN", "program": "dft", "energy_above_hull_meV_per_atom": 0, "magnetic_order": "none"}, "notes_on_the_results": {"notes": ["The undoped crystal's own electrons and holes change the coefficient by 10 μV/K or more up to 10²¹ per cm³ at 300 K, up to 10²¹ at 600 K and up to 10²¹ at 900 K, and the second set's often at heavier doping and lower temperature too. Those values, of which some even have their sign reversed, hang on the overlap, and on giving electrons and holes the same relaxation time.", "The bands have an overlap of 0.33 eV, against an overlap of 0.37 eV without spin–orbit coupling. A narrow gap or an overlap can change much with the method, and these results with it.", "Within 0.3 eV of their top, the valence bands have maxima at Γ (one valley), at a point near k = (0.3, 0, 0) (2 valleys, 0.03 eV lower) and at a point near k = (0, 0, 0.4) (2 valleys, 0.17 eV lower). Here k is in the reciprocal axes of the conventional cell. Valleys with a barrier of under 15 meV between them count as one.", "If the real crystal has a gap, even HSE06 may leave it too narrow or closed, since the structure was relaxed without one, which can move the bonds that set it.", "The undoped values hang on the overlap, and the coefficient above all on the assumption that electrons and holes have the same relaxation time. At 300 and 600 K the two sets disagree even in its sign, so the bands alone don't settle it.", "The highest power factor is sought among the dopings of 10¹⁷ to 10²¹ per cm³ that give the coefficient the carriers' own sign, and leave the Fermi level within 0.5 eV of the overlap. At 600 and 900 K it is still rising at one of those limits. At 300, 600 and 900 K its coefficient is under 100 μV/K in size, so the carriers' own conduction of heat would leave a poor thermoelectric."]}, "run_times": {"this_property": ["r²SCAN+SOC single point with band energies, 4 runs (12 atoms, 320 k-points): from 26 s (bands at 54 k-points) to 64 s (bands at 259 k-points) on 16 vCPUs (AMD EPYC), summing to 3.0 min.", "BoltzTraP2, band interpolation and Boltzmann transport (12 atoms, 17 bands, 607 irreducible k-points): 36 s on 4 vCPUs (Intel Xeon).", "BoltzTraP2, band interpolation and search for valleys (12 atoms, 17 bands, 607 irreducible k-points): 26 s on 4 vCPUs (Intel Xeon).", "Together these used 51 vCPU-minutes."]}}